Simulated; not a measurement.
{"formula": "SrAu2Al3", "space_group": "C2/m", "property": "surface energy and work function", "of": {"face": "(1 1 -3)", "termination": "Au, with Al at 0.13 Å beneath it as cut"}, "method": {"name": "r²SCAN on a slab", "program": "dft", "known_error": "In our r²SCAN tests, work functions were 0.2 eV too low on average and up to 0.7 (37 faces of 16 crystals), and five elements' mean surface energies within 21% of measurement; compounds' are untested."}, "notes": ["The surface stress is rough: in our test on one face of a metal, it went from 0.8 to 1.9 N/m with the mesh and the thickness.", "The cut breaks 12.5 Sr–Al (3.37 to 3.83 Å), 11.8 Au–Al (2.58 to 2.81 Å), 6.6 Al–Al (2.74 to 3.31 Å) and 5.9 Sr–Au (3.27 to 3.35 Å) bonds per nm², for the two new faces together.", "The slab is bare and stoichiometric. A learned potential (PET-OMat) chose its cut and starting positions, from which r²SCAN relaxed it. A reconstruction may have been missed, and no other thickness was tried.", "The values leave out spin–orbit coupling."], "structure": {"cell": {"a": 17.054, "b": 4.275, "c": 10.475, "beta": 106.53}, "sites": [["Sr", "2a", 0, 0, 0], ["Sr", "4i", 0.1559, 0, 0.7063], ["Au", "4i", 0.1999, 0, 0.1256], ["Au", "4i", 0.3558, 0, 0.5451], ["Au", "4i", 0.4765, 0, 0.223], ["Al", "2d", 0, 0.5, 0.5], ["Al", "4i", 0.0445, 0, 0.3632], ["Al", "4i", 0.2124, 0, 0.3849], ["Al", "4i", 0.3291, 0, 0.0324], ["Al", "4i", 0.369, 0, 0.797]], "relaxed_in": "r²SCAN", "starting_structure": "a calculated one from the Alexandria database", "slab": {"atoms": 72, "thickness_A": 10.8, "surface_cell": {"a": 8.79, "b": 15.68, "gamma": 79.8}}}, "values": {"surface_energy_J_per_m2": 0.9, "work_function_eV": 3.78, "tensile_surface_stress_averaged_over_directions_N_per_m": 1.1, "outer_atoms_move_out_from_slab_middle_A": {"Au": -0.23}}, "ground_state": {"method": "r²SCAN", "program": "dft", "energy_above_hull_meV_per_atom": 25, "magnetic_order": "none"}, "run_times": {"this_property": ["The learned potential PET-OMat, first guess at the structure, which DFT may not use (18 atoms): 9 s on 4 vCPUs (Intel Xeon).", "The learned potential PET-OMat, screening and relaxations of candidate slabs, 3 runs (at most 112 atoms): from 38 s (1 face) to 6.8 min (14 faces) on 16 vCPUs, summing to 8.7 min.", "r²SCAN relaxation in a fixed cell, 4 runs (cell with vacuum): from 97 s (72 atoms, 15 k-points, 5 steps) to 4.7 min (90 atoms, 12 k-points, 7 steps) on 16 vCPUs, summing to 15 min.", "r²SCAN single point, 8 runs: from 1.8 min (18 atoms, 637 k-points) to 7.3 min (72 atoms, 28 k-points, cell with vacuum) on 16 vCPUs (Intel Xeon), summing to 26 min.", "Together these used 13 vCPU-hours.", "These runs were for 4 cuts of its faces together."]}}